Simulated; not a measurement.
{"material": "amorphous SiO₂/largely crystalline HfO₂ with an oxide layer of 50% Ga and 50% Gd", "family": "dipole layers between amorphous silica and largely crystalline hafnia", "design": {"dopant": "Ga", "codopant": "Gd", "share": 50}, "added_cations_1e14_per_cm2": {"Ga": 3.63, "Gd": 3.63}, "method": "Learned potentials made this structure. NEP89 quenched the two films, and PET-MAD relaxed them, and then, with every mass set to 25 u, melted the middle of the stack at 5000 K, held it at 3200 K for 4.5 ps, cooled it to 1400 K in 9 ps and then to 100 K, and relaxed it. r²SCAN in VASP at 420 eV (PAW, Γ point, dipole correction) then relaxed it for up to 12 steps, towards 0.12 eV/Å. Atoms tagged 0 stayed where the potentials put them, and those tagged 2 moved as one body. A threshold shift is the vacuum step of a blank, which is the same stack with a layer of HfO₂, less this stack's. The learned potential is poor for open 4f shells, so it melted Y in place of Gd, and only the DFT relaxation tells the two apart. There Gd is trivalent, with its 4f electrons held in the core, so their levels are left out of the gap. Our DFT code has no PAW file of Eu, Gd or Yb with 4f in the core, so VASP calculated these cells. The undoped ones are our DFT code's.", "check_against_measurements": "This method missed its check: for six elements, differences between mean shifts were 0.32 V off, where 0.25 was allowed and predicting no change gives 0.44. That supports a large change's direction, and not its size. The other quantities are unchecked. No measured shift was compared for Ga. Measured with Gd alone, in other stacks: about −0.35 V from a cap of unknown dose, though +0.11 V without the gate's silicon overlayer (Caraveo-Frescas et al., Applied Physics Letters, 2012).", "limits": "There is no silicon channel, gate metal or fixed charge, and the layer was put at the interface by hand. The potentials have no explicit long-range electrostatics. PET-MAD's energies favour large dipoles more than r²SCAN's do, so it probably exaggerates differences between layers. The slab's free faces can set its gap. The melt's height is fixed by an assumed volume for each oxide, which the added thickness mostly repeats.", "note": "This is one small glass. Its step scatters from glass to glass by 0.6 to 1.2 V, depending on the layer, so only the mean of many is a prediction. A state's shares are of its weight inside VASP's PAW spheres, and another division would give other shares.", "zero_of_the_shifts": "The blank only adds HfO₂ to HfO₂, which should shift nothing, yet its vacuum step lies 0.26 ± 0.05 V from that of the stack with no layer, for an unknown cause. So the zero of these shifts is unsure by about that much, and those from the blank were mostly more negative than the measured ones. This layer's mean shift is negative from the blank and positive from the stack with no layer, so the calculation doesn't show which way it moves a threshold.", "threshold_shift_of_all_cells_V": {"mean": -0.247, "standard_error": 0.072, "cells": 127, "mean_from_the_stack_with_no_layer": 0.017}, "r2SCAN": {"vacuum_step_hafnia_less_silica_eV": -1.113, "slab_gap_eV": 4.039, "highest_filled_state_shares": {"Si": 0.0, "O": 0.87, "Hf": 0.06, "Ga": 0.05, "Gd": 0.01}, "lowest_empty_state_shares": {"Si": 0.0, "O": 0.14, "Hf": 0.84, "Ga": 0.01, "Gd": 0.01}, "threshold_shift_V": -0.154, "largest_force_left_eV_per_angstrom": 0.365, "dopants": {"Ga": {"effective_coordination_number": 4.54, "oxygen_bond_angstrom": 1.913, "share_of_its_oxygens_on_Si": 0.12, "share_of_its_oxygens_on_Hf": 0.71}, "Gd": {"effective_coordination_number": 4.71, "oxygen_bond_angstrom": 2.302, "share_of_its_oxygens_on_Si": 0.56, "share_of_its_oxygens_on_Hf": 0.44}}, "Si_O_Si_bridges": 43, "oxygens_on_one_Si": 10, "O_O_bonds": 0}, "structure_from_the_learned_potentials": {"cell_angstrom": [10.5, 10.5, 29.0], "elements": "Si O Si O O O O O O Si O O Si O O O Si O O O Si O O O Si O O O O O Si O Si Si Si Si Si Si O O O O O Si Si O O O Si O O Si O Si Si O O Si O Si O O O O Si O O O O O Si O O O O Hf O O O O Hf O O Hf O Hf Hf O O O O O Hf O Hf O Hf O Hf Hf Hf O Hf O Hf O Hf O Hf O O Hf O O Hf O Hf O O O O O O Hf Hf Hf Hf O O O O Hf O O O O O O O O O Hf O O O O Ga Ga O O O O Ga O Ga Gd O Gd O Gd Gd O O O", "tags": "11010110011110111000000011111010111100011100100100101001100110111001000112222112122212121111211211121212221122211211221112111221122222221111221211111111111111111111", "positions_angstrom": [[7.53, 3.927, 12.4], [8.551, 3.355, 13.52], [9.562, 9.841, 6.541], [10.375, 0.014, 11.861], [8.583, 8.67, 5.933], [7.547, 5.59, 12.544], [5.339, 1.77, 10.885], [3.155, 3.699, 8.096], [9.185, 4.072, 5.836], [4.734, 2.666, 12.112], [9.345, 1.608, 9.777], [0.681, 2.878, 12.32], [7.598, 8.801, 9.631], [2.905, 9.26, 7.829], [3.897, 0.426, 9.392], [7.604, 3.414, 10.861], [2.669, 9.85, 9.332], [1.441, 1.63, 7.532], [7.373, 2.01, 6.016], [2.531, 6.176, 7.546], [7.741, 3.559, 6.467], [5.068, 5.57, 7.826], [2.299, 7.861, 5.605], [6.284, 1.317, 8.287], [0.711, 3.738, 10.977], [1.528, 2.881, 9.852], [9.073, 9.47, 9.813], [8.977, 5.268, 15.282], [7.33, 8.0, 13.423], [8.574, 0.166, 7.558], [5.48, 0.718, 9.614], [7.752, 3.458, 8.123], [3.653, 8.332, 11.901], [8.641, 3.113, 9.607], [8.992, 3.607, 15.114], [5.87, 8.902, 13.647], [7.122, 0.737, 7.031], [2.515, 6.272, 5.928], [0.587, 4.054, 7.552], [3.053, 8.699, 10.438], [6.046, 10.367, 14.274], [3.608, 5.757, 9.868], [2.121, 0.061, 5.628], [1.067, 1.28, 5.963], [8.1, 7.152, 12.157], [4.037, 5.784, 5.451], [10.129, 0.573, 5.628], [1.134, 10.375, 9.603], [3.575, 5.255, 8.38], [0.416, 9.106, 7.053], [3.929, 1.973, 13.342], [7.108, 8.424, 6.632], [9.626, 7.365, 12.453], [5.492, 5.781, 6.265], [1.964, 9.177, 6.503], [7.49, 7.607, 10.744], [6.403, 9.894, 9.91], [1.657, 3.068, 8.268], [7.347, 8.009, 8.191], [3.141, 5.373, 11.341], [1.546, 5.108, 11.334], [6.373, 9.893, 6.472], [3.576, 6.688, 12.186], [3.936, 4.011, 11.708], [10.118, 0.167, 10.288], [0.985, 2.749, 5.254], [1.237, 5.369, 5.38], [9.841, 4.13, 10.136], [6.233, 7.219, 5.999], [6.572, 4.59, 5.939], [0.334, 4.105, 5.951], [5.175, 8.852, 12.163], [5.104, 6.266, 17.749], [2.288, 8.169, 21.926], [0.525, 3.235, 23.741], [4.037, 7.055, 22.213], [5.782, 5.648, 21.727], [0.554, 1.651, 20.061], [3.872, 4.244, 19.522], [7.541, 0.428, 23.678], [5.659, 0.115, 19.566], [4.033, 3.239, 23.739], [0.531, 0.426, 23.684], [4.03, 1.804, 22.214], [0.046, 3.146, 15.369], [0.537, 7.052, 22.219], [9.235, 5.353, 19.622], [7.529, 3.238, 23.737], [7.401, 6.721, 19.865], [1.495, 7.252, 14.451], [6.04, 8.869, 18.626], [9.432, 6.684, 18.166], [9.279, 4.388, 23.314], [9.392, 1.576, 18.095], [5.716, 5.344, 19.542], [2.275, 0.392, 21.729], [9.43, 0.324, 19.654], [0.561, 9.585, 20.133], [7.646, 2.783, 18.221], [2.279, 4.387, 23.314], [2.174, 0.319, 19.563], [5.781, 2.92, 21.919], [0.3, 8.192, 18.608], [4.029, 5.679, 23.68], [0.527, 1.802, 22.212], [4.043, 8.487, 23.741], [7.275, 6.434, 15.01], [0.506, 4.244, 19.935], [5.782, 4.389, 23.308], [7.536, 8.488, 23.739], [5.787, 8.172, 21.917], [4.073, 7.967, 18.157], [7.52, 4.124, 19.828], [9.28, 5.648, 21.733], [2.189, 5.53, 19.554], [5.784, 1.345, 17.953], [9.29, 9.64, 23.31], [9.29, 8.17, 21.926], [4.081, 6.782, 20.049], [0.303, 8.108, 16.538], [0.5, 6.772, 20.15], [0.542, 8.485, 23.746], [7.806, 2.798, 15.983], [4.182, 2.684, 18.236], [0.509, 2.985, 18.355], [7.532, 1.804, 22.208], [5.79, 9.637, 23.309], [5.897, 3.93, 17.991], [4.102, 1.499, 20.03], [5.784, 0.395, 21.727], [7.528, 5.68, 23.686], [7.537, 7.055, 22.213], [4.033, 0.428, 23.682], [2.278, 2.916, 21.929], [9.285, 0.395, 21.723], [2.273, 5.644, 21.731], [3.32, 8.674, 16.332], [9.26, 4.051, 17.993], [3.181, 5.782, 15.661], [3.796, 9.591, 19.38], [0.531, 5.677, 23.691], [2.288, 9.637, 23.314], [7.51, 1.247, 19.942], [9.279, 2.922, 21.921], [8.881, 9.174, 18.73], [1.127, 10.496, 14.764], [4.661, 4.955, 16.323], [7.653, 7.85, 18.303], [4.225, 3.036, 16.206], [6.112, 3.21, 12.915], [1.65, 4.58, 17.736], [2.769, 8.976, 13.06], [1.581, 9.416, 16.166], [7.372, 7.476, 16.555], [3.313, 7.452, 14.794], [5.778, 1.997, 14.925], [2.3, 1.896, 18.143], [0.817, 6.002, 16.104], [1.368, 9.963, 17.908], [0.574, 8.867, 13.181], [1.522, 2.007, 14.017], [6.068, 4.957, 15.184], [5.176, 7.712, 14.548], [2.17, 7.149, 18.284]]}, "structure_after_r2SCAN": {"cell_angstrom": [10.5, 10.5, 29.0], "elements": "Si O Si O O O O O O Si O O Si O O O Si O O O Si O O O Si O O O O O Si O Si Si Si Si Si Si O O O O O Si Si O O O Si O O Si O Si Si O O Si O Si O O O O Si O O O O O Si O O O O Hf O O O O Hf O O Hf O Hf Hf O O O O O Hf O Hf O Hf O Hf Hf Hf O Hf O Hf O Hf O Hf O O Hf O O Hf O Hf O O O O O O Hf Hf Hf Hf O O O O Hf O O O O O O O O O Hf O O O O Ga Ga O O O O Ga O Ga Gd O Gd O Gd Gd O O O", "tags": "11010110011110111000000011111010111100011100100100101001100110111001000112222112122212121111211211121212221122211211221112111221122222221111221211111111111111111111", "positions_angstrom": [[7.237, 3.756, 12.305], [8.294, 3.175, 13.377], [9.562, 9.841, 6.541], [10.283, 0.266, 11.762], [8.583, 8.67, 5.933], [7.176, 5.434, 12.436], [5.182, 1.802, 10.75], [3.155, 3.699, 8.096], [9.185, 4.072, 5.836], [4.48, 2.586, 11.989], [9.253, 1.618, 9.638], [0.567, 3.041, 12.383], [7.496, 8.78, 9.647], [2.905, 9.26, 7.829], [3.805, 0.382, 9.384], [7.434, 3.298, 10.773], [2.546, 9.856, 9.298], [1.441, 1.63, 7.532], [7.373, 2.01, 6.016], [2.531, 6.176, 7.546], [7.741, 3.559, 6.467], [5.068, 5.57, 7.826], [2.299, 7.861, 5.605], [6.284, 1.317, 8.287], [0.58, 3.766, 10.963], [1.425, 2.893, 9.849], [8.969, 9.458, 9.893], [8.276, 5.04, 15.146], [6.939, 7.805, 13.356], [8.574, 0.166, 7.558], [5.393, 0.707, 9.558], [7.752, 3.458, 8.123], [3.399, 8.276, 11.832], [8.537, 3.104, 9.578], [8.336, 3.387, 15.026], [5.516, 8.735, 13.557], [7.122, 0.737, 7.031], [2.515, 6.272, 5.928], [0.587, 4.054, 7.552], [2.767, 8.664, 10.398], [5.645, 10.157, 14.253], [3.623, 5.743, 9.872], [2.121, 0.061, 5.628], [1.067, 1.28, 5.963], [7.774, 6.994, 12.124], [4.037, 5.784, 5.451], [10.129, 0.573, 5.628], [1.006, 10.384, 9.506], [3.575, 5.255, 8.38], [0.416, 9.106, 7.053], [3.608, 1.778, 13.087], [7.108, 8.424, 6.632], [9.303, 7.205, 12.404], [5.492, 5.781, 6.265], [1.964, 9.177, 6.503], [7.273, 7.564, 10.707], [6.307, 9.885, 9.879], [1.657, 3.068, 8.268], [7.347, 8.009, 8.191], [2.977, 5.343, 11.277], [1.38, 5.184, 11.15], [6.373, 9.893, 6.472], [3.312, 6.649, 12.161], [3.689, 3.956, 11.666], [10.007, 0.237, 10.191], [0.985, 2.749, 5.254], [1.237, 5.369, 5.38], [9.696, 4.118, 10.145], [6.233, 7.219, 5.999], [6.572, 4.59, 5.939], [0.334, 4.105, 5.951], [4.912, 8.808, 12.032], [4.176, 6.06, 17.453], [1.257, 7.892, 21.523], [-0.506, 2.958, 23.338], [3.006, 6.778, 21.809], [4.752, 5.372, 21.324], [-0.449, 1.399, 19.641], [2.916, 3.979, 19.177], [6.51, 0.151, 23.274], [4.629, -0.073, 19.171], [3.002, 2.962, 23.336], [-0.499, 0.149, 23.28], [3.0, 1.527, 21.811], [-0.678, 2.882, 15.564], [-0.494, 6.775, 21.816], [8.261, 5.074, 19.261], [6.498, 2.961, 23.334], [6.376, 6.464, 19.571], [0.929, 7.464, 14.402], [5.064, 8.659, 18.351], [8.409, 6.444, 17.903], [8.248, 4.111, 22.911], [8.37, 1.327, 17.723], [4.712, 5.069, 19.176], [1.244, 0.115, 21.326], [8.426, 0.086, 19.27], [-0.457, 9.355, 19.721], [6.664, 2.544, 17.882], [1.248, 4.11, 22.911], [1.162, 0.048, 19.161], [4.75, 2.643, 21.516], [-0.696, 7.931, 18.233], [2.999, 5.402, 23.277], [-0.504, 1.525, 21.809], [3.012, 8.21, 23.338], [6.553, 6.161, 14.809], [-0.462, 4.003, 19.46], [4.751, 4.112, 22.905], [6.506, 8.211, 23.336], [4.757, 7.895, 21.514], [3.13, 7.738, 17.92], [6.474, 3.878, 19.429], [8.249, 5.371, 21.33], [1.213, 5.255, 19.171], [4.741, 1.128, 17.5], [8.259, 9.363, 22.907], [8.26, 7.893, 21.522], [3.046, 6.509, 19.696], [-0.687, 7.823, 16.21], [-0.452, 6.518, 19.765], [-0.489, 8.208, 23.343], [7.027, 2.588, 15.681], [3.094, 2.47, 17.825], [-0.465, 2.728, 17.856], [6.501, 1.527, 21.805], [4.759, 9.36, 22.906], [4.862, 3.671, 17.525], [3.074, 1.287, 19.607], [4.754, 0.118, 21.324], [6.497, 5.403, 23.283], [6.506, 6.778, 21.81], [3.003, 0.151, 23.279], [1.247, 2.639, 21.526], [8.255, 0.118, 21.319], [1.242, 5.367, 21.328], [2.643, 8.505, 16.124], [8.252, 3.794, 17.664], [2.464, 5.614, 15.191], [2.82, 9.36, 19.108], [-0.5, 5.4, 23.288], [1.258, 9.36, 22.911], [6.48, 1.022, 19.547], [8.248, 2.645, 21.517], [7.906, 8.941, 18.361], [0.568, 10.356, 14.528], [3.84, 4.711, 15.99], [6.658, 7.606, 18.052], [3.105, 2.772, 15.758], [5.836, 3.056, 12.826], [0.883, 4.247, 17.376], [2.5, 8.872, 13.012], [0.758, 9.001, 15.79], [6.459, 7.196, 16.325], [2.816, 7.383, 14.553], [5.068, 1.692, 14.865], [1.282, 1.573, 17.7], [0.163, 5.824, 15.751], [0.524, 9.577, 17.548], [0.228, 8.874, 12.797], [1.169, 1.932, 14.104], [5.302, 4.716, 14.92], [4.701, 7.537, 14.328], [1.201, 6.825, 17.837]]}, "run_times": ["melt and quench of 2 cells with the learned potential PET-MAD, 64 runs (164 atoms): 2,057 to 6,006 s each on 4 vCPUs (AMD EPYC, Intel Xeon).", "r²SCAN relaxation in VASP, 128 runs (164 atoms): 803 to 10,857 s each on 16 vCPUs (AMD EPYC, Intel Xeon).", "HSE06 single point in VASP, 4 runs (164 atoms): 1,574 to 2,315 s each on 16 vCPUs (AMD EPYC, Intel Xeon)."]}